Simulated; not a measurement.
{"formula": "NbOI3", "space_group": "C2", "property": "lattice thermal conductivity", "of": {"temperature_K": 600}, "method": {"name": "the phonons' Boltzmann equation with three-phonon, four-phonon and isotope scattering, and wave-like tunnelling between branches, on forces from r²SCAN+rVV10", "program": "The DFT code, phono3py 4.13 and FourPhonon 1.3, with our own scripts for the force constants", "known_error": "In our test of r²SCAN+rVV10 near 300 K on 14 crystals of layers or chains, and none of molecules, it was typically a factor of 1.4 from the measured value, and mostly too high."}, "notes": ["The crystal is taken as perfectly ordered, and any mixing of its elements on one kind of site, as in a solid solution, would usually lower the conductivity, and greatly if their masses differ widely.", "The conductivity is a mean over directions, for the perfect lattice as it is at 0 K, whether or not that survives to this temperature.", "The force constants were fitted to the forces in 142 randomly displaced supercells, with Born charges found by perturbation theory with r²SCAN.", "The strongest bonds set the cubic forces' share, which says little of a loosely held atom.", "The carriers' medians are weighted by the heat that each mode carries, and that of the free path needn't be the product of the other two. These medians follow whichever modes still carry the heat, so more scattering can raise them.", "Branches are counted from the lowest at each wavevector.", "The phonons' mesh has 950 wavevectors, and a listed mode's share of the heat is that of all its equivalent wavevectors together. The modes nearest Γ also stand for the longer waves that the mesh misses, so their shares, and those of the lowest frequencies, depend on the mesh. The four-phonon rates are sampled at random, so the lifetime and share of a mode that is scattered mostly that way can be far off.", "Tunnelling between branches is in the conductivity, and is left out of the shares of the heat and of the medians.", "An element's sites are numbered in the order in which the structure lists them.", "Wavevectors q are in the reciprocal axes of the conventional cell.", "The values leave out spin–orbit coupling."], "caution": "Some of these results are doubtful; see the notes after them.", "values": {"conductivity_W_per_m_K": 1.5, "conductivity_by_axis_W_per_m_K": {"a": null, "b": 3.8, "c": null}, "principal_conductivities_W_per_m_K": [null, null, 3.8], "isotopically_pure_conductivity_W_per_m_K": 1.5, "conductivity_in_100_nm_grains_W_per_m_K": 1.4, "frequency_below_which_heat_is_carried_in_100_nm_grains_cm-1": {"50%": 149, "90%": 751}, "percent_of_heat_by_the_lowest_three_branches_in_100_nm_grains": 20, "lattice_thermal_diffusivity_mm2_per_s": 1.1, "isochoric_heat_capacity_MJ_per_m3_K": 1.29, "heat_carriers": {"median_free_path_nm": 3.8, "median_speed_km_per_s": 3.2, "median_lifetime_ps": 1.2, "percent_of_heat_capacity_that_carries_half_the_heat": 8.7}, "frequency_below_which_heat_is_carried_cm-1": {"50%": 120, "90%": 750}, "percent_of_heat_by_frequency_cm-1": {"0 to 100": 47, "100 to 200": 14, "200 to 300": 8, "300 to 400": 1, "400 to 500": 0, "500 to 600": 1, "600 to 700": 13, "700 to 800": 13, "over 800": 3}, "percent_of_heat_by_branch": {"1": 7, "2": 8, "3": 8, "4": 7, "5": 3, "6": 2, "7 to 30": 66}, "modes_that_carry_the_most_heat": [{"branch": 3, "at": "q = (1/5, 1/19, −1/5)", "equivalent_wavevectors": 4, "frequency_cm-1": 21, "speed_km_per_s": 4.4, "lifetime_ps": 8.2, "percent_of_heat": 1.3}, {"branch": 3, "at": "q = (1/5, 1/19, 0)", "equivalent_wavevectors": 4, "frequency_cm-1": 21, "speed_km_per_s": 4.4, "lifetime_ps": 7.6, "percent_of_heat": 1.2}, {"branch": 3, "at": "q = (0, 1/19, 0)", "equivalent_wavevectors": 2, "frequency_cm-1": 22, "speed_km_per_s": 4.6, "lifetime_ps": 11, "percent_of_heat": 1.0}, {"branch": 3, "at": "q = (0, 1/19, 1/5)", "equivalent_wavevectors": 4, "frequency_cm-1": 22, "speed_km_per_s": 3.8, "lifetime_ps": 6.3, "percent_of_heat": 0.8}, {"branch": 2, "at": "q = (0, 1/19, 0)", "equivalent_wavevectors": 2, "frequency_cm-1": 8, "speed_km_per_s": 1.6, "lifetime_ps": 58, "percent_of_heat": 0.6}, {"branch": 4, "at": "q = (1/5, 2/19, −1/5)", "equivalent_wavevectors": 4, "frequency_cm-1": 40, "speed_km_per_s": 3.4, "lifetime_ps": 7.2, "percent_of_heat": 0.5}, {"branch": 30, "at": "q = (1/5, 1/19, −1/5)", "equivalent_wavevectors": 4, "frequency_cm-1": 642, "speed_km_per_s": 22, "lifetime_ps": 0.22, "percent_of_heat": 0.5}, {"branch": 4, "at": "q = (1/5, 2/19, 0)", "equivalent_wavevectors": 4, "frequency_cm-1": 40, "speed_km_per_s": 3.4, "lifetime_ps": 7.0, "percent_of_heat": 0.5}], "heat_capacity_weighted_anharmonic_linewidth_percent_of_frequency": 4.3, "that_linewidth_without_four_phonon_scattering_percent": 2.6, "cubic_forces_at_classical_thermal_displacements_percent_of_harmonic": 26, "four_phonon_percent_of_heat_carrying_phonons_scattering": 27, "tunnelling_percent_of_conductivity": 7}, "structure": {"cell": {"a": 14.592, "b": 3.929, "c": 12.611, "beta": 120.01}, "sites": [["Nb", "4c", 0.1238, 0, 0.1963], ["O", "4c", 0.1176, 0.5421, 0.1869], ["I", "4c", 0.1048, 0.0567, 0.9548], ["I", "4c", 0.1082, 0.0491, 0.3974], ["I", "4c", 0.1671, 0.5501, 0.7093]], "relaxed_in": "r²SCAN+rVV10", "starting_structure": "a calculated one from the Materials Project"}, "ground_state": {"method": "r²SCAN+rVV10", "program": "dft", "energy_above_hull_meV_per_atom": 1, "magnetic_order": "none"}, "notes_on_the_results": {"notes": ["The direction of the lowest principal value lies 13° from a.", "The lowest value by direction isn't settled, since much of it is tunnelling between modes, which this method overestimates across weakly bound layers or chains. So only the highest counts as a value. The middle principal value, 0.30, may be too high, since 31% of it is tunnelling between modes, which this method overestimates across weakly bound chains or molecules.", "The conductivity would be 97% higher without four-phonon scattering, and 20% lower in the relaxation-time approximation. The rise without four-phonon scattering is more than those collisions' share suggests, partly since it rests on modes with little other scattering, which are sampled coarsely.", "Our own correction for the longest sound waves, which phono3py's mesh samples poorly, gives 4% of the conductivity.", "The grains' walls are taken to scatter every phonon. The conductivity in grains includes 0.11 W/(m K) of tunnelling, which was calculated again with the walls' scattering added to the modes' widths.", "Tunnelling isn't calculated again for the mean values without four-phonon scattering and with one isotope of each element, but is held at 0.11 W/(m K).", "By the fitted force constants, the lowest optical mode at Γ is 34 cm⁻¹, moving the atoms mostly along a, with 73% of its kinetic energy on I (39% on I2 and 25% on I3) and 24% on Nb; and the lowest mode of the waves that double the cell, at q = (0, 0, 1/2), is 11 cm⁻¹, moving the atoms mostly along a, with 74% of its kinetic energy on I (31% on I1 and 27% on I3) and 22% on Nb. Under 40 cm⁻¹ the fit can be off by tens of cm⁻¹, and can hide a weak instability. A mode can be low because its atoms are heavy, so these shares needn't show which atom is held most loosely.", "At 600 K its phonons are strongly damped. Heat then also shifts their frequencies, which is left out, and can change the value by a third or more.", "A separate calculation of its harmonic spectrum, by frozen waves, found no imaginary mode at its own wavevectors.", "The remaining notes are on the crystal's structure and ground state.", "At its size, the gap in r²SCAN+rVV10 is typically 20 to 40% too narrow, by our tests, and can be under half the real one."]}, "run_times": {"this_property": ["Drawing of randomly displaced supercells: 1 s on 4 vCPUs (AMD EPYC).", "r²SCAN+rVV10 single point, 146 runs: from 7 s (30 atoms, 2×2×2 k-mesh) to 25 s (50 atoms, 10 k-points) on 16 vCPUs (AMD EPYC), summing to 36 min.", "r²SCAN DFPT permittivity and Born charges with their ground state (10 atoms, 108 k-points, further k-points of its own for the field's response): 50 s on 16 vCPUs (AMD EPYC).", "phono3py and FourPhonon, phonon Boltzmann transport with three-phonon scattering and randomly sampled four-phonon processes, after a fit of force constants to given forces (10 atoms, 950 three-phonon q-points): 6.6 min on 16 vCPUs (AMD EPYC).", "Together these used 12 vCPU-hours."]}}